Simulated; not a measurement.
{"material": "an amorphous solid of 80.0% TeO₂, 5.0% Li₂O, 15.0% Nb₂O₅ by moles", "nominal_atomic_percent": {"Li": 2.78, "Nb": 8.33, "O": 66.67, "Te": 22.22}, "how_its_cells_were_made": "The learned potential PET-MAD-S 1.6 cooled 6 melts of about 100 atoms (starting temperature 4000 to 4400 K) at 110 to 120 K/ps, with its pressure corrected to DFT's, to 45% of their starting temperature, and then to 300 K in a few ps. VASP, in r²SCAN+rVV10 without spin, then relaxed each glass's atoms and volume at 0 K. Springs kept the hot anions from pairing. So fast a quench leaves more disorder than a real glass has, and the composition may really crystallise or unmix.", "cell": "Number 5 of 6. One cell's values scatter about the glass's.", "atoms_in_the_cell": {"Li": 3, "Nb": 9, "O": 68, "Te": 22}, "structure": {"method": "A learned potential's quench, last relaxed in r²SCAN+rVV10 by our DFT code.", "cubic_cell_side_angstrom": 11.697, "positions_angstrom": {"Li": [[3.69, 7.43, 2.65], [9.44, 9.91, 3.63], [10.94, 8.61, 10.46]], "Nb": [[1.05, 6.71, 4.11], [10.24, 0.79, 1.13], [11.47, 3.1, 3.78], [6.52, 7.54, 6.61], [4.27, 8.41, 11.27], [6.09, 2.13, 10.14], [4.16, 5.26, 5.18], [0.22, 4.41, 6.74], [9.42, 11.38, 6.3]], "O": [[4.78, 7.4, 7.55], [9.9, 5.01, 10.71], [5.66, 7.55, 10.17], [6.68, 10.85, 10.01], [11.09, 3.0, 5.61], [4.23, 4.43, 6.98], [10.9, 6.84, 3.43], [8.75, 11.51, 4.4], [1.73, 3.24, 6.93], [10.75, 4.05, 8.1], [5.95, 1.02, 0.05], [8.36, 7.04, 6.4], [9.77, 9.72, 7.55], [7.86, 2.91, 10.62], [6.66, 2.5, 8.21], [5.86, 6.16, 5.38], [0.48, 1.19, 1.12], [6.27, 8.93, 5.37], [3.9, 9.99, 9.58], [4.4, 5.6, 3.09], [6.65, 9.88, 2.78], [3.19, 7.1, 9.78], [3.66, 10.74, 6.92], [3.79, 0.8, 3.82], [5.45, 3.07, 2.63], [7.81, 8.49, 0.74], [5.14, 9.97, 0.37], [2.45, 9.04, 11.52], [1.86, 7.03, 2.6], [10.66, 5.99, 6.41], [4.1, 9.01, 3.53], [8.22, 1.56, 6.02], [1.25, 1.78, 3.57], [8.4, 0.73, 1.82], [0.71, 4.21, 2.27], [0.14, 10.13, 11.54], [10.74, 0.67, 6.81], [10.52, 7.56, 0.34], [10.41, 10.58, 2.02], [6.37, 0.76, 3.54], [2.79, 6.42, 5.21], [5.03, 3.45, 10.49], [8.57, 8.19, 3.57], [4.47, 7.33, 0.94], [8.12, 11.5, 7.85], [3.6, 3.6, 4.5], [9.19, 7.83, 9.77], [0.98, 8.42, 4.98], [3.86, 1.65, 6.48], [7.14, 8.94, 8.0], [9.74, 0.45, 11.16], [4.77, 0.94, 9.15], [6.85, 6.1, 8.18], [9.95, 4.26, 3.35], [0.59, 8.11, 9.25], [8.32, 6.1, 2.1], [0.7, 4.89, 4.77], [10.59, 10.0, 5.29], [2.04, 0.91, 8.24], [10.36, 1.67, 3.18], [2.75, 5.32, 0.55], [1.41, 5.73, 7.9], [8.34, 4.26, 6.73], [3.1, 3.03, 1.5], [1.41, 10.63, 2.53], [2.56, 0.14, 11.48], [1.02, 10.25, 7.2], [10.05, 2.81, 0.76]], "Te": [[9.77, 3.15, 10.64], [2.09, 0.11, 6.56], [2.07, 0.75, 2.17], [0.16, 9.45, 1.63], [1.87, 10.55, 10.41], [8.18, 1.45, 3.58], [1.37, 6.5, 9.63], [7.11, 7.92, 2.43], [9.17, 5.8, 7.63], [5.1, 6.17, 8.97], [6.72, 10.98, 0.24], [4.57, 4.46, 1.6], [11.57, 8.9, 6.5], [4.98, 2.13, 4.33], [5.31, 10.18, 4.17], [3.33, 2.84, 7.81], [8.43, 9.9, 8.97], [8.91, 6.9, 11.41], [5.01, 10.91, 8.38], [1.57, 3.88, 0.68], [8.44, 2.51, 7.59], [9.25, 5.99, 3.77]]}}, "density": {"method": "The volume that VASP's r²SCAN+rVV10 gave after the learned potential's quench.", "known_error": "It was 4% from the measured density (root mean square) in 45 oxide glasses and dense films.", "g_per_cm3": 4.93}, "thermal_conductivity": {"method": "Calculated by the harmonic theory of Allen and Feldman, in r²SCAN+rVV10 without spin, by our plane-wave PAW DFT code. That relaxed the cell's atoms again at its volume, to 0.003 eV/Å, and found its force constants by perturbation theory, at 500 eV and Γ. They were interpolated to 4×4×4 wavevectors, with the long-ranged forces of the Born charges. A mode's diffusivity sums its couplings to the others by the heat flux, and we gave that sum's delta function a Gaussian's standard deviation of 0.95 meV, which is four spacings of the lower half of the modes. The modes have Bose–Einstein statistics, and the structure is frozen at every temperature. Anharmonicity, the long free paths of sound waves, any electrons' heat and a film's interfaces are left out.", "known_error": "It usually reads low, and it failed its check on films. For about 55 bulk oxide glasses at room temperature, it gave a median 0.8 of the measured value, and 0.65 to 1.1 for eight in ten. About a quarter of those were measured as diffusivities, which we multiplied by our own heat capacities. For 19 oxide and nitride films the median was 0.8 too, but that range was 0.5 to 1.6, and it predicted the changes between one laboratory's films no better than assuming none. In–Zn and In–Ga–Zn oxides read 0.45 to 0.75, and no oxide of Hf or Zr could be checked. Other temperatures are nearly unchecked, and the cold values can be much lower still, as Si₃N₄'s was at 100 K.", "cautions": ["Some of these results are doubtful; see the notes after them."], "at_300_k_w_per_m_k": 0.505, "along_x_y_and_z_at_300_k_w_per_m_k": [0.51, 0.571, 0.433], "by_temperature_w_per_m_k": {"100 K": 0.283, "150 K": 0.367, "200 K": 0.427, "250 K": 0.472, "300 K": 0.505, "400 K": 0.548, "500 K": 0.572, "600 K": 0.587}, "notes_on_the_results": {"cautions": ["In this cell, some interpolated modes away from Γ are imaginary, and are left out."]}}, "dielectric_response": {"method": "Perturbation theory in r²SCAN+rVV10 by our DFT code, on a shifted 2×2×2 mesh, with the ions' part from the harmonic modes at Γ. One soft mode can dominate that part in a cell.", "known_error": "These weren't themselves checked against measurements. In 356 oxide cells both constants were a median 2% above those of a method in VASP, whose static constant erred by about 25% against measured oxides. That one was 1.6 to 1.8 times too high for five of nine films with much La or Zr, and only 0.4 to 0.6 of the four highest measured constants, those of Nb₂O₅, SrTa₂O₆, LaLuO₃ and a bismuth borate.", "electronic_dielectric_constant": 4.29, "static_dielectric_constant": 29.3, "mean_born_charges_e": {"Li": 1.17, "Nb": 5.77, "O": -2.17, "Te": 4.2}}, "run_times": ["r²SCAN+rVV10 relaxation, perturbation theory with a field and Allen–Feldman sums in our DFT code (102 atoms): 797 s on 16 vCPUs (AMD EPYC)."]}